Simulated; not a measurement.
{"formula": "LaCo4Sn12", "space_group": "Im-3", "property": "relaxed structure and formation energy", "method": {"name": "r²SCAN", "program": "dft", "known_error": "On magnetic metals in our tests, it missed measured formation enthalpies by 0.08 eV per atom and volumes by 2% on average. Its competing phases and elements may have used any of our builds. Put on one zero, their energies agreed within 0.13 meV per atom in nine of ten, but about one magnetic run in fifty ended in another state."}, "notes": ["A learned potential took the relaxation's first steps, and DFT finished it. No distortion of lower symmetry was looked for, except any that an order of spins or orbitals brings, so the crystal may be unstable against one.", "The values with spin–orbit coupling rest on a further run, with no atom moved and the spins started along c. All the others leave it out.", "The hull is built from a list of measured and predicted phases of these elements, in the same method. Most of those were relaxed by a learned potential and then loosely by DFT, which in a few left the potential's cell as it was.", "In our tests the cohesive energies of 22 transition metals missed by 0.4 eV per atom on average, and a compound carries its elements' errors in proportion.", "The states at the Fermi level are averaged over about 0.1 eV.", "The formation energy is relative to double hcp La, ferromagnetic fcc Co (lower in r²SCAN than its usual form) and grey Sn.", "Our list of phases has no other structure of this formula, so none was compared.", "r²SCAN puts the magnetic metals Cr, Fe and Co too low in energy beside many of their compounds, so one that has been made can seem unstable, most of all where that element is among its competing phases. In our tests, the formation energies of CoSb, Co₂P, Zr₂Co, HfCo₂, FeGe, FeSi and Cr₃Si lay about 0.1 to 0.2 eV per atom above measured ones, but those of Pt's alloys with Cr or Fe (CrPt₃, FePt, FePt₃ and Fe₃Pt) lay about as far below. r²SCAN puts grey tin, the reference for Sn, about 0.1 eV per atom too far below white tin, the metal (against the real difference in Mehl et al., arXiv:2010.07168). So a metal's formation energy can be about 0.1 eV too high for each Sn atom, as our fit to measured intermetallics also finds, with a wide scatter. That changes its energy above the hull only where elemental Sn is a competing phase.", "r²SCAN can give a metal moments that are too large, or that the real one lacks, and can choose the wrong order."], "caution": "Some of these results are doubtful; see the notes after them.", "values": {"formation_energy_eV_per_atom": -0.022, "energy_above_hull_meV_per_atom": 110, "cohesive_energy_eV_per_atom": 3.67, "band_gap_eV": 0.0, "states_at_fermi_level_per_eV_per_atom": 0.49, "unenhanced_sommerfeld_coefficient_mJ_per_K2_per_mol_of_atoms": 1.16, "density_g_per_cm3": 7.69, "volume_Å3_per_atom": 22.86, "magnetic_order": "antiferromagnetic", "kind_of_order_is_decided_in_this_method": false, "net_moment_μB_per_formula_unit": 0.0, "formation_energy_with_spin_orbit_eV_per_atom": -0.022, "band_gap_with_spin_orbit_eV": 0.0, "states_at_fermi_level_with_spin_orbit_per_eV_per_atom": 0.5, "dimensions_of_bonding": 3, "is_polar": false, "nearest_neighbours_Å": {"Co–Sn": 2.53, "La–Sn": 3.45}, "neighbours": {"La": "12 Sn at 3.45 Å [icosahedron]", "Co": "6 Sn at 2.53 Å [octahedron, angles 84 to 96°]", "Sn": "2 Co at 2.53 Å (131° apart), 6 Sn (1 at 3.05, 1 at 3.16 and 4 at 3.38 Å) and 1 La at 3.45 Å"}, "shortest_distances_of_other_pairs_Å": {"La–Co": 3.98}, "lowest_mixture_of_other_formulas": [{"formula": "Sn", "share_of_atoms": 0.559}, {"formula": "Co", "share_of_atoms": 0.235}, {"formula": "La2Sn5", "space_group": "Cmmm", "share_of_atoms": 0.206, "formation_energy_eV_per_atom": -0.641, "structure_is_from": "the Materials Project"}], "energy_above_that_mixture_meV_per_atom": 110}, "structure": {"cell": {"a": 9.194}, "sites": [["La", "2a", 0, 0, 0], ["Co", "8c", 0.25, 0.25, 0.25], ["Sn", "24g", 0, 0.1717, 0.3341]], "relaxed_in": "r²SCAN", "before_relaxation": {"source": "a calculated one from the Alexandria database", "space_group": "Im-3", "cell": {"a": 9.238}, "sites": [["La", "2a", 0, 0, 0], ["Co", "8c", 0.25, 0.25, 0.25], ["Sn", "24g", 0, 0.1716, 0.3326]]}}, "notes_on_the_results": {"notes": ["The magnetic order is undecided, since the lowest states are too close to rank with confidence."]}, "run_times": {"relaxation_and_ground_state": ["The learned potential PET-OMat, first guess at the structure, which DFT may not use (17 atoms): 8 s on 4 vCPUs (AMD EPYC).", "r²SCAN single point, 5 runs (17 atoms): from 20 s (5×5×5 k-mesh, light settings) to 51 s (128 k-points, spin-polarised, light settings) on 4 vCPUs (Intel Xeon), summing to 2.9 min.", "r²SCAN single point, 8 runs (spin-polarised): from 14 s (34 atoms, 54 k-points, light settings) to 2.0 min (34 atoms, 128 k-points) on 16 vCPUs, summing to 6.9 min.", "r²SCAN relaxation (17 atoms, 5×5×5 k-mesh, spin-polarised, 5 steps): 29 s on 16 vCPUs (Intel Xeon).", "r²SCAN single point with band energies (34 atoms, 128 k-points, bands at 84 k-points, spin-polarised): 3.8 min on 16 vCPUs (Intel Xeon).", "r²SCAN single point with density of states (34 atoms, 32 k-points, 256-point k-mesh for the density of states, spin-polarised): 81 s on 16 vCPUs (Intel Xeon).", "r²SCAN+SOC single point with density of states (34 atoms, 32 k-points, 256-point k-mesh for the density of states): 6.5 min on 16 vCPUs (Intel Xeon).", "Together these used 5.3 vCPU-hours."]}}